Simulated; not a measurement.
{"formula": "SnGeTe2", "space_group": "Pm", "property": "electric field gradients and quadrupole couplings", "method": {"name": "r²SCAN+rVV10", "program": "dft", "known_error": "In our tests on 74 crystals, 83 quadrupole couplings of various elements lay typically 10% from the measured ones, and within 25% four times in five, though small ones can be far off."}, "notes": ["The gradients are for atoms at rest. Vzz is the tensor's principal value of largest size. A coupling is the size of eQVzz/h, for the isotope's tabulated quadrupole moment Q (Stone, IAEA, INDC(NDS)-0833, 2021). A site's number counts its element's sites in the structure's order.", "Spin–orbit coupling is left out, which can move the gradients at and beside Sn and Te. In our tests it moved some heavy elements' by next to nothing, and Bi's in Bi₂Se₃ by over half.", "The remaining notes are on the crystal's structure and ground state.", "With spin–orbit coupling a gap in r²SCAN+rVV10 is usually too narrow, so it needn't be nearer the real one than the gap without."], "caution": "The crystal's structure or ground state is in some doubt; see the notes after the results.", "structure": {"cell": {"a": 4.478, "b": 4.32, "c": 6.234, "beta": 92.43}, "sites": [["Sn", "1a", 0, 0, 0], ["Ge", "1b", 0.4589, 0.5, 0.5198], ["Te", "1a", 0.0429, 0, 0.4858], ["Te", "1b", 0.5253, 0.5, 0.9706]], "relaxed_in": "r²SCAN+rVV10", "starting_structure": "an ordered model of a disordered alloy, made by putting other elements into a structure from the Materials Project or the Crystallography Open Database and relaxing it with the learned potential PET-OMat"}, "values": {"sites": {"Sn": {"Vzz_1e21_V_per_m2": -0.92, "asymmetry": 0.6}, "Ge": {"Vzz_1e21_V_per_m2": -2.24, "asymmetry": 0.06, "Vzz_axis": "at 49° to its shortest bond (to Te)", "isotope": "73Ge", "quadrupole_coupling_size_MHz": 10.6, "highest_NQR_line_MHz": 1.77}, "Te1": {"Vzz_1e21_V_per_m2": 6.98, "asymmetry": 0.74}, "Te2": {"Vzz_1e21_V_per_m2": 5.58, "asymmetry": 0.34}}}, "ground_state": {"method": "r²SCAN+rVV10", "program": "dft", "energy_above_hull_meV_per_atom": 34, "magnetic_order": "none"}, "notes_on_the_results": {"notes": ["By Löwdin's projections, Ge's p orbital along the axis of Vzz holds 0.77 electrons, and the two across it 0.70 each on average. These counts move charge from anions to cations, so they compare only between sites with like neighbours, and to about 0.03 electron. In our tests an imbalance of under 0.2 electron followed the gradient poorly.", "The remaining notes are on the crystal's structure and ground state.", "In r²SCAN+rVV10, a gap as narrow as this crystal's is often half the real one, or less."]}, "run_times": {"this_property": ["r²SCAN+rVV10 single point with electric field gradients (4 atoms, 336 k-points): 17 s on 4 vCPUs (AMD EPYC).", "r²SCAN+rVV10 single point (4 atoms, 336 k-points): 20 s on 4 vCPUs (AMD EPYC).", "Together these used 2.5 vCPU-minutes."]}}